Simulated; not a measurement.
{"formula": "YAl3C3", "space_group": "P6_3/mmc", "property": "infrared spectrum", "method": {"name": "r²SCAN, from the harmonic vibrations at Γ and the Born charges", "program": "dft", "known_error": "In our tests of r²SCAN on 200 measured infrared and Raman lines of 41 crystals, half of the frequencies were within 1.6% and nine in ten within 7%, soft ones worst, but no intensity was compared with a measurement."}, "notes": ["By symmetry, the optical modes are 2A1g + 2E1g + 4E2g, seen in Raman spectra alone; 4A2u + 4E1u, seen in infrared spectra alone; and 4B1g + 3B2u + 3E2u, seen in neither.", "The lines are at their harmonic, transverse frequencies. Stability away from Γ wasn't calculated. Only some are described one by one, mostly the strongest. Intensities are areas, averaged over directions and for a mole of the formula as it's written. A relative one has the largest as 100, and is null where symmetry forbids the line. Brackets give the direction of the field that is absorbed. Only the main shares of the kinetic energy are given. A line with no motion named may still stretch bonds.", "The remaining notes are on the crystal's structure and ground state.", "In an intermetallic compound, boride, carbide or silicide of a transition metal, the gap in r²SCAN can be too wide as well as too narrow."], "caution": "Some of these results are doubtful; see the notes after them.", "values": {"infrared_active_lines": 8, "strongest_line_cm-1": null}, "structure": {"cell": {"a": 3.421, "c": 17.275}, "sites": [["Y", "2a", 0, 0, 0], ["Al", "2c", "1/3", "2/3", 0.25], ["Al", "4f", "1/3", "2/3", 0.6342], ["C", "2d", "1/3", "2/3", 0.75], ["C", "4f", "1/3", "2/3", 0.0935]], "relaxed_in": "r²SCAN", "starting_structure": "a calculated one from the Materials Project"}, "ground_state": {"method": "r²SCAN", "program": "dft", "energy_above_hull_meV_per_atom": 0, "magnetic_order": "none"}, "notes_on_the_results": {"notes": ["In r²SCAN the gap is only 0.22 eV, under the 0.3 eV that we ask of an infrared spectrum. So the spectrum's numbers are only as calculated, and none but the number of lines counts as a value.", "The Born charges, as means over directions and each element's atoms, are 3.98 for Y, 2.51 for Al and −3.84 for C.", "The polar mode at 29 cm⁻¹ is so soft that a small error in the forces would move it far.", "The lowest vibration at Γ, at 29 cm⁻¹, is too near zero to tell whether the crystal would distort."]}, "run_times": {"this_property": ["r²SCAN DFPT Γ-point phonons, permittivity and Born charges with their ground state (14 atoms, 162 k-points, 1,024-point k-mesh for the field's response in a reduced basis): 2.5 min on 16 vCPUs (AMD EPYC).", "r²SCAN DFPT Γ-point phonons with their ground state (14 atoms, 675 k-points): 2.4 min on 16 vCPUs (AMD EPYC).", "Together these used 78 vCPU-minutes."]}}